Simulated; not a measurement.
{"formula": "ScB3O6", "space_group": "C2", "property": "spontaneous polarisation and its reversal", "method": {"name": "r²SCAN, by the Berry phase along a path from a relaxed non-polar structure, at 0 K", "program": "The DFT code, with our own scripts for that structure, the path, the branch and the barrier", "known_error": "The error of these figures isn't known, since our tests against measurement counted no such run."}, "notes": ["Of two far references that were found, DFT was given only the one that a learned potential, PET-OMat, chose after relaxing each itself. No value here is the potential's.", "References were sought only in the crystal's primitive cell. An antipolar order that needs a larger cell wasn't tried, and could lie far lower, even below the crystal.", "The search can miss a real ferroelectric, as in our tests it did NaNO₂, which reverses by turning its groups.", "The remaining notes are on the crystal's structure and ground state.", "The gap in r²SCAN is typically 20 to 30% too narrow, by our tests."], "caution": "Some of these results are doubtful; see the notes after them.", "structure": {"cell": {"a": 6.078, "b": 5.854, "c": 6.479, "beta": 94.95}, "sites": [["Sc", "2a", 0, 0, 0], ["B", "2b", 0, 0.8787, 0.5], ["B", "4c", 0.2181, 0.1877, 0.7052], ["O", "4c", 0.0531, 0.0212, 0.6874], ["O", "4c", 0.1869, 0.7414, 0.4657], ["O", "4c", 0.2458, 0.7659, 0.0943]], "relaxed_in": "r²SCAN", "starting_structure": "a calculated one, made by putting other elements into a structure from the Materials Project or the Crystallography Open Database and relaxing it with the learned potential PET-OMat"}, "values": {"spontaneous_polarisation_μC_per_cm2": null, "switching_barrier_upper_bound_meV_per_atom": null, "polar_well_depth_upper_bound_meV_per_atom": null, "ideal_switching_field_upper_bound_MV_per_cm": null}, "ground_state": {"method": "r²SCAN", "program": "dft", "energy_above_hull_meV_per_atom": 42, "magnetic_order": "none"}, "notes_on_the_results": {"notes": ["This run failed a check, so its figures are only in these notes, as calculated, and aren't given as values. The route that was found is so long and so high that it says little of the crystal's own polarisation.", "The polarisation came out as 73.8 μC/cm², along −b. The polarisation is the change from the reference, a non-polar structure halfway to the reversed crystal, on the one branch that the Berry phase follows over 10 points of a path from there to the crystal, which are interpolated and not relaxed. It is the charge that this route carries, and one that moves other atoms, or turns whole molecules, can give another size or the opposite sign.", "Relaxed with its symmetry held, the reference has space group P-4m2, and came out 572 meV per atom above the crystal.", "With its own axes and origin, it has a = 4.551 Å and c = 6.489 Å, with Sc at 1a (0, 0, 0), B at 1d (0, 0, 0.5), B at 2g (0, 0.5, 0.2817), O at 2e (0, 0, 0.3007), O at 2g (0, 0.5, 0.0798) and O at 2g (0, 0.5, 0.4734).", "From the reference to the crystal, the crystal's sites move along the polarisation by Sc +0.06, B1 +0.77, B2 +0.42, O1 −0.07, O2 +0.11 and O3 −0.04 Å, measured from the mean of the O atoms.", "Barrier to reversal: 572 meV per atom, since the reference is the top of the path. Another route could be easier.", "Ideal switching field: 187 MV/cm, from the path's steepest slope of the energy against the polarisation, with the whole crystal turning over at once. Real crystals switch at far lower fields, by moving the walls between domains, if they don't break down first.", "The path has a gap at every point that was calculated, and the reference's is 3.37 eV.", "The search found only far references, which take a large shear, or a shift of over 1.2 Å for some atom or 0.56 Å as a root mean square. A real crystal may well not switch by so long a route.", "A path with a barrier of over 300 meV per atom doesn't show that a field could reverse the crystal."]}, "run_times": {"this_property": ["The learned potential PET-OMat, screening of polarisation-switching paths (10 atoms, 2 paths): 9 s on 4 vCPUs (Intel Xeon).", "r²SCAN relaxation, 2 runs (10 atoms): 8 s (64 k-points, 2 steps) and 15 s (96 k-points, 9 steps) on 4 vCPUs (AMD EPYC).", "r²SCAN single point (10 atoms, 256 k-points): 9 s on 4 vCPUs (AMD EPYC).", "r²SCAN single point with band energies, 2 runs (10 atoms, 64 k-points): 7 s (bands at 3 k-points) and 11 s (bands at 66 k-points) on 4 vCPUs (AMD EPYC).", "r²SCAN single point with Berry-phase polarisation, 10 runs (10 atoms, 144 k-points): 9 to 11 s each on 4 vCPUs (AMD EPYC), summing to 1.7 min.", "Together these used 11 vCPU-minutes."]}}